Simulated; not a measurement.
{"formula": "CuGaSe2", "space_group": "I-42d", "property": "sound speeds, the Debye temperature, and rough estimates of the thermal conductivity", "method": {"name": "Christoffel's equation for sound, starting from the crystal as relaxed in AM05", "program": "VASP 6.6.1", "run_in": "AM05", "by_quantity": ["Debye temperature, longitudinal speed of sound, transverse speed of sound: AM05, from the elastic constants"], "in_general": "The elastic constants, from strained cells in the ground state's own method, give the speeds and the Debye temperature. Cahill's model gives the conductivity of a glass, and Slack's formula a rough one for the crystal, with no scattering calculated and the anharmonicity guessed from Poisson's ratio. In our test on 51 measured crystals, with r²SCAN's elastic constants, Slack's was typically off by a factor of 2.6, either way. The ground state's own program gives the stresses. Our own scripts fit the elastic constants to them, and apply the published formulas."}, "values": {"longitudinal_sound_speed_of_a_polycrystal_in_km/s": 4.43, "shear_sound_speed_of_a_polycrystal_in_km/s": 2.37, "Debye_mean_of_the_sound_speeds_in_km/s": 2.62, "highest_sound_speed_in_any_direction_in_km/s": 4.73, "lowest_sound_speed_in_any_direction_in_km/s": 1.88, "acoustic_impedance_of_a_polycrystal_in_MRayl": 24.8, "Debye_temperature_from_the_elastic_constants_in_K": 280, "least_lattice_thermal_conductivity_at_300_K_by_Cahill's_model_in_W/(m_K)": 0.62, "lattice_thermal_conductivity_at_300_K_by_Slack's_formula_in_W/(m_K)": 3.7}, "structure": {"cell": {"a": 5.585, "c": 11.099}, "sites": [["Cu", "4a", 0, 0, 0], ["Ga", "4b", 0, 0, 0.5], ["Se", "8d", 0.2426, 0.25, 0.125]], "relaxed_in": "AM05", "starting_structure": "a measured one from the Crystallography Open Database"}, "notes_on_the_results": {"notes": ["Sound, from the elastic constants by VASP's AM05: in a polycrystal 4.43 km/s lengthwise and 2.37 in shear, from a bulk modulus of 67.9 GPa, a shear modulus of 31.3 GPa and a density of 5.59 g/cm³. Its acoustic impedance is 24.8 MRayl.", "The three waves' speeds in km/s are 4.11, 2.77 and 2.76 along a; 4.11, 2.76 and 2.76 along c. Over all directions they range from 1.88 to 4.73.", "Debye temperature: 280 K, from a mean speed of 2.62 km/s, which is over the single crystal's directions and weights the slowest waves most.", "Cahill's model gives 0.62 W/(m K) at 300 K for the conductivity that its lattice would have as a glass, which is roughly the least that it could have.", "Slack's formula gives 3.7 W/(m K) at 300 K, for 8 atoms in the primitive cell and a Grüneisen parameter of 1.77, which is only guessed from Poisson's ratio, 0.30. No scattering of phonons was calculated."]}, "run_times": {"this_calculation": ["The learned potential PET-OMat, finite-difference Hessian to precondition DFT's relaxation, 4 runs (8 atoms): 7 to 12 s each on 4 vCPUs, summing to 35 s.", "VASP, AM05 relaxation in a fixed cell for the elastic constants, 4 runs (8 atoms, 12×12×12 k-mesh, 3 steps): 7.6 to 30 min each on 16 vCPUs, summing to 69 min.", "Together these used 19 vCPU-hours."]}}